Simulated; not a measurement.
{"formula": "TlSbH2Cl8", "space_group": "P-1", "property": "lattice thermal conductivity", "of": {"temperature_K": 600}, "method": {"name": "the phonons' Boltzmann equation with three-phonon, four-phonon and isotope scattering, and wave-like tunnelling between branches, on forces from r²SCAN+rVV10", "program": "The DFT code, phono3py 4.13 and FourPhonon 1.3, with our own scripts for the force constants", "known_error": "In our tests near 300 K, some in PBEsol, crystals that were too anharmonic for this method or had imaginary modes came out at 0.3 to 4 times the measured value."}, "notes": ["The crystal is taken as perfectly ordered, and any mixing of its elements on one kind of site, as in a solid solution, would usually lower the conductivity, and greatly if their masses differ widely.", "Wavevectors q are in the reciprocal axes of the conventional cell.", "The vibrations are calculated without spin–orbit coupling, which can shift them with such heavy atoms.", "The remaining notes are on the crystal's structure and ground state.", "Without spin–orbit coupling, the gap in r²SCAN+rVV10 of a halide of Tl or Pb is typically about 10% too narrow."], "caution": "Some of these results are doubtful; see the notes after them.", "values": {"conductivity_W_per_m_K": null}, "structure": {"cell": {"a": 6.207, "b": 6.126, "c": 8.797, "alpha": 80.16, "beta": 75.56, "gamma": 77.74}, "sites": [["Tl", "1a", 0, 0, 0], ["Sb", "1b", 0, 0, 0.5], ["H", "2i", 0.2849, 0.543, 0.7348], ["Cl", "2i", 0.2442, 0.0939, 0.6406], ["Cl", "2i", 0.2385, 0.643, 0.4747], ["Cl", "2i", 0.2206, 0.1541, 0.2552], ["Cl", "2i", 0.3009, 0.4908, 0.8818]], "relaxed_in": "r²SCAN+rVV10", "starting_structure": "a calculated one from the Alexandria database"}, "ground_state": {"method": "r²SCAN+rVV10", "program": "dft", "energy_above_hull_meV_per_atom": 33, "magnetic_order": "none"}, "notes_on_the_results": {"notes": ["The conductivity isn't settled, since in displacements as large as thermal motion's at 600 K the cubic forces are 34.0% of the harmonic ones, and we trust force constants of the lattice at rest only up to 30%. The fitted force constants give no imaginary phonon.", "Its phonons' widths are on average 74.8% of their frequencies, counting none as over 100%, where we trust this perturbation theory only up to 8%. Without four-phonon scattering, whose calculated rates are unsure once they are so high, the mean width would be 41.4%. Much of the heat would pass by tunnelling between modes, which this method overestimates in a crystal of weakly bound layers, chains or molecules. The solution itself came to 0.41 W/(m K), as a mean over directions. That and the figures below may be far off, and count as no values. In our tests, crystals that were too anharmonic mostly came out at 0.4 to 0.9 times their measured conductivities, but CuI at 4 times. The force constants were fitted to the forces in 142 randomly displaced supercells, with Born charges found by perturbation theory with r²SCAN.", "By direction, the solution came to 0.25 W/(m K) along a, 0.24 along b and 0.74 along c, and its principal values are 0.21, 0.25 and 0.77. The lowest lies 20° from a. The lowest isn't settled, since much of it is tunnelling between modes, which this method overestimates across weakly bound layers or chains. The middle principal value, 0.25, may be too high, since 94% of it is tunnelling between modes, which this method overestimates across weakly bound chains or molecules.", "The heat capacity is 1.47 MJ/(m³ K). In displacements as large as classical thermal motion's, the cubic forces are 34% of the harmonic ones. The strongest bonds set that figure, which says little of a loosely held atom. Over all the modes, most of which carry little heat, the phonons' widths are on average 74.8% of their frequencies, and would be 41.4% without four-phonon scattering. Four-phonon collisions make 55% of the scattering of those that carry the heat.", "Half of the heat is carried by phonons below 34 cm⁻¹, and nine tenths below 135, in a spectrum that reaches 2683 and whose widest gap runs from 451 to 2666. Half is carried by free paths of over 0.21 nm, in modes that hold 2.7% of the heat capacity. Half is carried by phonons that are faster than 1.0 km/s, and half by those that live longer than 0.20 ps. These medians follow whichever modes still carry the heat, so more scattering can raise them.", "By frequency, in steps of 20 cm⁻¹ from zero, the shares of the heat are 27, 38, 17, 3, 1, 1, 3, 0 and 6%, with 3% above 180. By branch, counted from the lowest at each wavevector, the first 6 carry 7, 16, 17, 21, 14 and 3%, and the other 30 together 23%.", "These are the 8 modes with the largest shares of the heat on this mesh of 693 wavevectors, each with its number of equivalent wavevectors, its frequency, speed and lifetime, and their joint share: branch 2 at q = (1/9, 0, 0), ×2, 7 cm⁻¹, 1.2 km/s, 2.5 ps, 1.8%; branch 4 at q = (0, 0, 1/7), ×2, 18 cm⁻¹, 3.1 km/s, 0.36 ps, 1.7%; branch 2 at q = (0, 1/11, 0), ×2, 6 cm⁻¹, 1.2 km/s, 2.5 ps, 1.6%; branch 1 at q = (0, 1/11, 0), ×2, 5 cm⁻¹, 1.1 km/s, 2.8 ps, 1.5%; branch 2 at q = (1/9, −1/11, 0), ×2, 12 cm⁻¹, 1.3 km/s, 1.9 ps, 1.3%; branch 4 at q = (0, 1/11, 1/7), ×2, 18 cm⁻¹, 2.7 km/s, 0.35 ps, 1.1%; branch 1 at q = (0, 0, 1/7), ×2, 4 cm⁻¹, 0.92 km/s, 2.3 ps, 0.9%; branch 2 at q = (0, 0, 1/7), ×2, 7 cm⁻¹, 1.1 km/s, 1.4 ps, 0.9%. The modes nearest Γ also stand for the longer waves that the mesh misses, so their shares, and those of the lowest frequencies, depend on the mesh. The four-phonon rates are sampled at random, so the lifetime and share of a mode that is scattered mostly that way can be far off.", "It would be 7% higher without four-phonon scattering, the same with one isotope of each element, and the same by relaxation times, which treat every collision as resisting the flow. Tunnelling between modes gives 96% of it, or 0.40 W/(m K), which is left out of the shares of the heat above. In grains of 100 nm, whose walls scatter every phonon, it is 0.41 W/(m K), or 100% as much. That includes 0.40 W/(m K) of tunnelling, which was calculated again with the walls' scattering added to the modes' widths. Of the heat in those grains, tunnelling aside, half is carried below 34 cm⁻¹ and nine tenths below 136, and the lowest three branches carry 39%. Tunnelling isn't calculated again for the mean values without four-phonon scattering and with one isotope of each element, but is held at 0.40 W/(m K).", "By the fitted force constants, the lowest optical mode at Γ is 11 cm⁻¹, with 63% of its kinetic energy on Tl, 24% on Cl and 13% on Sb; and the lowest mode of the waves that double the cell, at q = (1/2, 0, 0), is 5 cm⁻¹, with 89% of its kinetic energy on Tl. Under 40 cm⁻¹ the fit can be off by tens of cm⁻¹, and can hide a weak instability. A mode can be low because its atoms are heavy, so these shares needn't show which atom is held most loosely.", "At 600 K its phonons are strongly damped. Heat then also shifts their frequencies, which is left out, and can change the value by a third or more. Hydrogen's zero-point motion is large, and its effect on the force constants is left out. In our test, r²SCAN gave LiH 1.5 times its measured conductivity, and NaH 3 times a pressed pellet's.", "In its harmonic spectrum, by frozen waves, a mode at Γ or on the zone's boundary is too soft, beside the calculation's noise, to be sure of its frequency or that it's real.", "The remaining notes are on the crystal's structure and ground state.", "The crystal's relaxation moved far from the starting structure."]}, "run_times": {"this_property": ["Drawing of randomly displaced supercells: 2 s on 4 vCPUs (AMD EPYC).", "r²SCAN+rVV10 single point, 96 runs: from 6 s (36 atoms, 2×2×2 k-mesh) to 16 s (60 atoms, 4 k-points) on 16 vCPUs, summing to 15 min.", "r²SCAN+rVV10 single point, 50 runs: from 12 s to 28 s (both of those: 36 atoms, 4 k-points) on 4 vCPUs (Intel Xeon), summing to 15 min.", "r²SCAN DFPT permittivity and Born charges with their ground state (12 atoms, 60 k-points, further k-points of its own for the field's response): 10 s on 16 vCPUs (Intel Xeon).", "phono3py and FourPhonon, phonon Boltzmann transport with three-phonon scattering and randomly sampled four-phonon processes, after a fit of force constants to given forces (12 atoms, 693 three-phonon q-points): 8.0 min on 16 vCPUs (AMD EPYC).", "Together these used 7.2 vCPU-hours."]}}